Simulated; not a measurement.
{"formula": "MoOCl2", "space_group": "C2/m", "property": "relaxed structure and ground state", "method": {"name": "revPBE+D3", "program": "dft", "in_general": "The crystal is relaxed with density functional theory in a plane-wave PAW code, using revPBE+D3, with spin. That is revPBE, a GGA functional, with the D3(BJ) correction for dispersion forces. DFT starts from a learned potential's guess (PET-MAD or PET-OMat) where that lies near the starting structure, and from the starting structure too where the guess goes far. A few collinear magnetic orders are tried wherever a moment survives, and the relaxation keeps the starting symmetry unless such an order lowers it. All this is at 0 K, for perfectly ordered crystals, without zero-point energy, spin–orbit coupling or a Hubbard U."}, "values": {"volume_Å3_per_atom": 18.66, "density_g_per_cm3": 4.07, "formation_energy_eV_per_atom": -1.306, "band_gap_eV": 0.0, "magnetic_order": "none"}, "structure": {"cell": {"a": 12.643, "b": 3.768, "c": 6.508, "beta": 105.63}, "sites": [["Mo", "4i", -0.0005, 0, 0.2128], ["O", "4i", 0.4993, 0, 0.2189], ["Cl", "4i", 0.1347, 0, 0.5694], ["Cl", "4i", 0.1594, 0, 0.0855]], "relaxed_in": "revPBE+D3", "starting_structure": "a calculated one from the Open Quantum Materials Database", "before_relaxation": {"space_group": "C2/m", "cell": {"a": 13.663, "b": 3.795, "c": 6.541, "beta": 105.26}, "sites": [["Mo", "4i", 0, 0, 0.2125], ["O", "4i", 0.4999, 0, 0.2186], ["Cl", "4i", 0.1245, 0, 0.5682], ["Cl", "4i", 0.1484, 0, 0.0819]]}}, "notes_on_the_results": {"notes": ["Relaxed MoOCl₂: space group C2/m, 8 atoms in the primitive cell, 18.66 Å³ per atom, 4.07 g/cm³", "Neighbours: Mo has 2 O at 1.88 Å (178° apart), 4 Cl at 2.38 to 2.49 Å and 1 Mo at 2.77 Å [MoO₂Cl₄ octahedron, angles 83 to 109°]. O has 2 Mo at 1.88 Å (178° apart). Cl1 has 2 Mo at 2.48 and 2.49 Å (97° apart). Cl2 has 2 Mo at 2.38 and 2.39 Å (71° apart).", "The strongest bonds, judged by their lengths, form layers, and the shortest contact between those is Cl–Cl at 3.38 Å.", "Formation energy: −1.306 eV per atom, from bcc Mo (space group Im-3m), O₂ molecules and Cl₂ molecules.", "Magnetism: no moments.", "This is the lowest state found from seven collinear starts. On the structure relaxed from parallel spins, rougher runs with fewer k-points give the states these energies in meV per Mo: parallel, −2.4; no moments, 0. With each relaxed and with the full k-points, none of them keeps its moments.", "Band gap (revPBE+D3): none, so it is a metal. The density of states at the Fermi level, averaged over about 0.1 eV, is 0.41 per eV per atom."]}, "run_times": {"this_calculation": ["The learned potential PET-MAD, first guess at the structure, which DFT may not use (8 atoms): 11 s on 4 vCPUs (AMD EPYC).", "revPBE+D3 single point, 9 runs: from 4 s (8 atoms, 135 k-points, light settings) to 73 s (16 atoms, 64 k-points, spin-polarised, light settings) on 4 vCPUs (Intel Xeon), summing to 3.4 min.", "revPBE+D3 single point, 2 runs (16 atoms, 64 k-points, spin-polarised, light settings): 7 to 15 s each on 16 vCPUs.", "revPBE+D3 relaxation, 7 runs (8 atoms): from 30 s (240 k-points, spin-polarised, 9 steps) to 85 s (640 k-points, spin-polarised, 7 steps) on 16 vCPUs (AMD EPYC), summing to 6.4 min.", "revPBE+D3 single point with band energies (8 atoms, 288 k-points, bands at 424 k-points): 9 s on 16 vCPUs (AMD EPYC).", "s-dftd3, D3 dispersion energies at several volumes (8 atoms): 2 s on 4 vCPUs (AMD EPYC).", "Together these used 2.1 vCPU-hours."]}}